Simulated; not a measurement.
{"material": "amorphous Ca₀.₇La₀.₃O₁.₁₅ on GaN", "family": "amorphous insulators on GaN and silicon carbide", "design": {"channel": "GaN", "host": "Ca", "guest": "La", "share": 0.3, "nitrogen": 0}, "what": "one periodic stack of amorphous Ca₀.₇La₀.₃O₁.₁₅ and GaN(0001), with two interfaces", "formula": "Ca37Ga120La16H18N120O70", "method": "Quenched from the melt with the learned potential PET-MAD, and partly relaxed in r²SCAN with the channel's inner planes held. The barriers use this stack's line-up, HSE06 edges for the channel, and dielectric-dependent PBE0 edges for the vibrating glass. The channel is two mirrored halves, whose backs are capped with hydrogen and face each other across a gap.", "check_against_measurements": {"summary": "Barriers for holes were compared with 18 photoemission values from three groups, mostly of simple oxides on GaN. A change of insulator within one group's values was 0.63 eV off, against 1.03 eV for predicting no change, but among the metal oxides alone it was hardly better than predicting no change. Barriers for electrons failed the same check (1.6 eV off, no better than no change), and oxynitrides, the interface's own dipole and the other properties are unchecked.", "properties": {"barrier for holes": {"bar": "missed, with an error in a change of 0.63 eV, where 0.5 was allowed and predicting no change gives 1.03", "least_change_taken_as_resolved": "0.65 eV"}}, "failed": {"barrier for electrons": "an error in a change of 1.63 eV, against a bar of 0.50 and 1.60 for predicting no change"}}, "known_limit": "Against 12 measured cases on GaN and SiC, ten of this method's conduction edges were within about 0.8 eV, as often high as low. MgO's was about 3 eV too low, and that of an oxide of Al and Ti 1.5 eV too high. So a change in the barrier for electrons between insulators was no better than predicting none.", "caveats": ["By our own rule, a cell is partly crystallised if its cations' strongest Bragg peak is over half a perfect crystal's. Glassy ones have 0.15 to 0.4 of it, and some lie between.", "The hybrid's gaps of these glasses can miss those of real films by about 2 eV either way. Silica's is 9.9 eV against a measured 8.9 (Afanas'ev and Stesmans, 2000), and MgO's barriers on GaN are 2.3 eV for holes and 0.1 for electrons, against a measured 1.2 and 2.8 (Supardan and colleagues, 2019)."], "quench_ps": 13.8, "partly_crystallised": false, "strongest_bragg_peak_of_the_cations": 0.41, "barriers_ev": {"electrons": 0.33, "holes": 1.258}, "r2scan_gap_at_one_k_point_ev": 2.326, "largest_force_left_ev_angstrom": 0.289, "structure_from_learned_potential": {"lattice_angstrom": [[9.567, 5.524, 0.0], [-9.567, 5.524, 0.0], [0.0, 0.0, 51.537]], "sites_fractional": [["Ga", 0.0076, 0.5036, 0.5454], ["Ga", 0.1548, 0.8166, 0.5442], ["Ga", 0.0157, 0.0042, 0.546], ["Ga", 0.1457, 0.3262, 0.5426], ["Ga", 0.3445, 0.6701, 0.547], ["Ga", 0.3364, 0.1664, 0.5376], ["Ga", 0.4814, 0.4761, 0.546], ["Ga", 0.67, 0.8428, 0.5454], ["Ga", 0.4975, 0.0054, 0.5463], ["Ga", 0.687, 0.3375, 0.5464], ["Ga", 0.8238, 0.672, 0.5457], ["Ga", 0.8552, 0.1682, 0.5431], ["N", 0.1761, 0.6645, 0.5319], ["N", 0.3252, 0.993, 0.5322], ["N", 0.1723, 0.1723, 0.5311], ["N", 0.3239, 0.4922, 0.5333], ["N", 0.5024, 0.8413, 0.5327], ["N", 0.511, 0.3281, 0.532], ["N", 0.6496, 0.6598, 0.5337], ["N", 0.8451, 0.998, 0.5318], ["N", 0.6759, 0.1643, 0.534], ["N", 0.8406, 0.5108, 0.5332], ["N", 0.9966, 0.8311, 0.5321], ["N", 0.9955, 0.3408, 0.5284], ["Ga", 0.168, 0.6653, 0.4944], ["Ga", 0.3323, 0.9966, 0.4935], ["Ga", 0.1652, 0.1668, 0.493], ["Ga", 0.3323, 0.5, 0.4948], ["Ga", 0.5, 0.834, 0.4948], ["Ga", 0.5038, 0.3353, 0.4935], ["Ga", 0.6644, 0.6661, 0.4951], ["Ga", 0.8345, 0.9991, 0.4941], ["Ga", 0.668, 0.1663, 0.495], ["Ga", 0.8352, 0.5022, 0.4949], ["Ga", 0.9991, 0.8328, 0.4944], ["Ga", 0.9992, 0.3348, 0.4922], ["N", 0.0, 0.5, 0.4816], ["N", 0.1667, 0.8333, 0.4816], ["N", 0.0, 0.0, 0.4816], ["N", 0.1667, 0.3333, 0.4816], ["N", 0.3333, 0.6667, 0.4816], ["N", 0.3333, 0.1667, 0.4816], ["N", 0.5, 0.5, 0.4816], ["N", 0.6667, 0.8333, 0.4816], ["N", 0.5, 0.0, 0.4816], ["N", 0.6667, 0.3333, 0.4816], ["N", 0.8333, 0.6667, 0.4816], ["N", 0.8333, 0.1667, 0.4816], ["Ga", 0.0, 0.5, 0.4436], ["Ga", 0.1667, 0.8333, 0.4436], ["Ga", 0.0, 0.0, 0.4436], ["Ga", 0.1667, 0.3333, 0.4436], ["Ga", 0.3333, 0.6667, 0.4436], ["Ga", 0.3333, 0.1667, 0.4436], ["Ga", 0.5, 0.5, 0.4436], ["Ga", 0.6667, 0.8333, 0.4436], ["Ga", 0.5, 0.0, 0.4436], ["Ga", 0.6667, 0.3333, 0.4436], ["Ga", 0.8333, 0.6667, 0.4436], ["Ga", 0.8333, 0.1667, 0.4436], ["N", 0.1667, 0.6667, 0.4312], ["N", 0.3333, 1.0, 0.4312], ["N", 0.1667, 0.1667, 0.4312], ["N", 0.3333, 0.5, 0.4312], ["N", 0.5, 0.8333, 0.4312], ["N", 0.5, 0.3333, 0.4312], ["N", 0.6667, 0.6667, 0.4312], ["N", 0.8333, 1.0, 0.4312], ["N", 0.6667, 0.1667, 0.4312], ["N", 0.8333, 0.5, 0.4312], ["N", 0.0, 0.8333, 0.4312], ["N", 1.0, 0.3333, 0.4312], ["Ga", 0.1667, 0.6667, 0.3932], ["Ga", 0.3333, 1.0, 0.3932], ["Ga", 0.1667, 0.1667, 0.3932], ["Ga", 0.3333, 0.5, 0.3932], ["Ga", 0.5, 0.8333, 0.3932], ["Ga", 0.5, 0.3333, 0.3932], ["Ga", 0.6667, 0.6667, 0.3932], ["Ga", 0.8333, 1.0, 0.3932], ["Ga", 0.6667, 0.1667, 0.3932], ["Ga", 0.8333, 0.5, 0.3932], ["Ga", 0.0, 0.8333, 0.3932], ["Ga", 1.0, 0.3333, 0.3932], ["N", 0.0, 0.5, 0.3808], ["N", 0.1667, 0.8333, 0.3808], ["N", 0.0, 0.0, 0.3808], ["N", 0.1667, 0.3333, 0.3808], ["N", 0.3333, 0.6667, 0.3808], ["N", 0.3333, 0.1667, 0.3808], ["N", 0.5, 0.5, 0.3808], ["N", 0.6667, 0.8333, 0.3808], ["N", 0.5, 0.0, 0.3808], ["N", 0.6667, 0.3333, 0.3808], ["N", 0.8333, 0.6667, 0.3808], ["N", 0.8333, 0.1667, 0.3808], ["Ga", 0.0, 0.5, 0.3428], ["Ga", 0.1667, 0.8333, 0.3428], ["Ga", 0.0, 0.0, 0.3428], ["Ga", 0.1667, 0.3333, 0.3428], ["Ga", 0.3333, 0.6667, 0.3428], ["Ga", 0.3333, 0.1667, 0.3428], ["Ga", 0.5, 0.5, 0.3428], ["Ga", 0.6667, 0.8333, 0.3428], ["Ga", 0.5, 0.0, 0.3428], ["Ga", 0.6667, 0.3333, 0.3428], ["Ga", 0.8333, 0.6667, 0.3428], ["Ga", 0.8333, 0.1667, 0.3428], ["N", 0.1667, 0.6667, 0.3304], ["N", 0.3333, 1.0, 0.3304], ["N", 0.1667, 0.1667, 0.3304], ["N", 0.3333, 0.5, 0.3304], ["N", 0.5, 0.8333, 0.3304], ["N", 0.5, 0.3333, 0.3304], ["N", 0.6667, 0.6667, 0.3304], ["N", 0.8333, 1.0, 0.3304], ["N", 0.6667, 0.1667, 0.3304], ["N", 0.8333, 0.5, 0.3304], ["N", 0.0, 0.8333, 0.3304], ["N", 1.0, 0.3333, 0.3304], ["H", 0.3333, 1.0, 0.3106], ["H", 0.1667, 0.1667, 0.3106], ["H", 0.3333, 0.5, 0.3106], ["H", 0.5, 0.8333, 0.3106], ["H", 0.6667, 0.6667, 0.3106], ["H", 0.6667, 0.1667, 0.3106], ["H", 0.8333, 0.5, 0.3106], ["H", 0.0, 0.8333, 0.3106], ["H", 1.0, 0.3333, 0.3106], ["Ga", 0.0143, 0.4999, 0.9994], ["Ga", 0.1604, 0.8365, 0.9978], ["Ga", 0.0092, 0.0204, 0.9976], ["Ga", 0.1695, 0.3333, 0.0064], ["Ga", 0.3464, 0.6925, 0.0009], ["Ga", 0.3501, 0.1682, 0.9986], ["Ga", 0.4855, 0.4917, 0.9969], ["Ga", 0.6884, 0.8342, 0.9964], ["Ga", 0.4875, 0.98, 0.0024], ["Ga", 0.6707, 0.3424, 0.9982], ["Ga", 0.8348, 0.6658, 0.0064], ["Ga", 0.8207, 0.1599, 0.9979], ["N", 0.1698, 0.6743, 0.012], ["N", 0.3277, 0.9943, 0.013], ["N", 0.1825, 0.172, 0.0131], ["N", 0.3309, 0.5116, 0.0122], ["N", 0.5231, 0.8348, 0.014], ["N", 0.5046, 0.3388, 0.0121], ["N", 0.6608, 0.657, 0.011], ["N", 0.8392, 0.006, 0.0117], ["N", 0.6562, 0.1644, 0.0109], ["N", 0.8459, 0.5023, 0.0125], ["N", 0.9973, 0.8428, 0.0118], ["N", 0.9948, 0.3247, 0.0124], ["Ga", 0.1669, 0.668, 0.05], ["Ga", 0.3322, 0.9995, 0.0505], ["Ga", 0.1687, 0.1651, 0.0509], ["Ga", 0.3352, 0.5032, 0.0507], ["Ga", 0.5037, 0.8337, 0.0511], ["Ga", 0.5004, 0.334, 0.0497], ["Ga", 0.6634, 0.6659, 0.05], ["Ga", 0.8337, 0.0005, 0.0495], ["Ga", 0.6654, 0.1667, 0.0495], ["Ga", 0.8344, 0.4983, 0.0509], ["Ga", 0.002, 0.8368, 0.0504], ["Ga", 0.9973, 0.3315, 0.0507], ["N", 0.0, 0.5, 0.0628], ["N", 0.1667, 0.8333, 0.0628], ["N", 0.0, 0.0, 0.0628], ["N", 0.1667, 0.3333, 0.0628], ["N", 0.3333, 0.6667, 0.0628], ["N", 0.3333, 0.1667, 0.0628], ["N", 0.5, 0.5, 0.0628], ["N", 0.6667, 0.8333, 0.0628], ["N", 0.5, 0.0, 0.0628], ["N", 0.6667, 0.3333, 0.0628], ["N", 0.8333, 0.6667, 0.0628], ["N", 0.8333, 0.1667, 0.0628], ["Ga", 0.0, 0.5, 0.1008], ["Ga", 0.1667, 0.8333, 0.1008], ["Ga", 0.0, 0.0, 0.1008], ["Ga", 0.1667, 0.3333, 0.1008], ["Ga", 0.3333, 0.6667, 0.1008], ["Ga", 0.3333, 0.1667, 0.1008], ["Ga", 0.5, 0.5, 0.1008], ["Ga", 0.6667, 0.8333, 0.1008], ["Ga", 0.5, 0.0, 0.1008], ["Ga", 0.6667, 0.3333, 0.1008], ["Ga", 0.8333, 0.6667, 0.1008], ["Ga", 0.8333, 0.1667, 0.1008], ["N", 0.1667, 0.6667, 0.1132], ["N", 0.3333, 1.0, 0.1132], ["N", 0.1667, 0.1667, 0.1132], ["N", 0.3333, 0.5, 0.1132], ["N", 0.5, 0.8333, 0.1132], ["N", 0.5, 0.3333, 0.1132], ["N", 0.6667, 0.6667, 0.1132], ["N", 0.8333, 1.0, 0.1132], ["N", 0.6667, 0.1667, 0.1132], ["N", 0.8333, 0.5, 0.1132], ["N", 0.0, 0.8333, 0.1132], ["N", 1.0, 0.3333, 0.1132], ["Ga", 0.1667, 0.6667, 0.1512], ["Ga", 0.3333, 1.0, 0.1512], ["Ga", 0.1667, 0.1667, 0.1512], ["Ga", 0.3333, 0.5, 0.1512], ["Ga", 0.5, 0.8333, 0.1512], ["Ga", 0.5, 0.3333, 0.1512], ["Ga", 0.6667, 0.6667, 0.1512], ["Ga", 0.8333, 1.0, 0.1512], ["Ga", 0.6667, 0.1667, 0.1512], ["Ga", 0.8333, 0.5, 0.1512], ["Ga", 0.0, 0.8333, 0.1512], ["Ga", 1.0, 0.3333, 0.1512], ["N", 0.0, 0.5, 0.1636], ["N", 0.1667, 0.8333, 0.1636], ["N", 0.0, 0.0, 0.1636], ["N", 0.1667, 0.3333, 0.1636], ["N", 0.3333, 0.6667, 0.1636], ["N", 0.3333, 0.1667, 0.1636], ["N", 0.5, 0.5, 0.1636], ["N", 0.6667, 0.8333, 0.1636], ["N", 0.5, 0.0, 0.1636], ["N", 0.6667, 0.3333, 0.1636], ["N", 0.8333, 0.6667, 0.1636], ["N", 0.8333, 0.1667, 0.1636], ["Ga", 0.0, 0.5, 0.2016], ["Ga", 0.1667, 0.8333, 0.2016], ["Ga", 0.0, 0.0, 0.2016], ["Ga", 0.1667, 0.3333, 0.2016], ["Ga", 0.3333, 0.6667, 0.2016], ["Ga", 0.3333, 0.1667, 0.2016], ["Ga", 0.5, 0.5, 0.2016], ["Ga", 0.6667, 0.8333, 0.2016], ["Ga", 0.5, 0.0, 0.2016], ["Ga", 0.6667, 0.3333, 0.2016], ["Ga", 0.8333, 0.6667, 0.2016], ["Ga", 0.8333, 0.1667, 0.2016], ["N", 0.1667, 0.6667, 0.214], ["N", 0.3333, 1.0, 0.214], ["N", 0.1667, 0.1667, 0.214], ["N", 0.3333, 0.5, 0.214], ["N", 0.5, 0.8333, 0.214], ["N", 0.5, 0.3333, 0.214], ["N", 0.6667, 0.6667, 0.214], ["N", 0.8333, 1.0, 0.214], ["N", 0.6667, 0.1667, 0.214], ["N", 0.8333, 0.5, 0.214], ["N", 0.0, 0.8333, 0.214], ["N", 1.0, 0.3333, 0.214], ["H", 0.3333, 1.0, 0.2338], ["H", 0.1667, 0.1667, 0.2338], ["H", 0.3333, 0.5, 0.2338], ["H", 0.5, 0.8333, 0.2338], ["H", 0.6667, 0.6667, 0.2338], ["H", 0.6667, 0.1667, 0.2338], ["H", 0.8333, 0.5, 0.2338], ["H", 0.0, 0.8333, 0.2338], ["H", 1.0, 0.3333, 0.2338], ["Ca", 0.1855, 0.2389, 0.599], ["O", 0.2871, 0.4868, 0.6384], ["O", 0.7366, 0.2736, 0.8609], ["La", 0.0171, 0.0072, 0.7787], ["Ca", 0.7445, 0.3722, 0.6556], ["O", 0.9195, 0.2709, 0.6933], ["O", 0.1389, 0.199, 0.7464], ["O", 0.0638, 0.4848, 0.9656], ["O", 0.024, 0.5219, 0.8587], ["O", 0.3604, 0.6176, 0.8609], ["La", 0.7937, 0.4915, 0.883], ["Ca", 0.5408, 0.2603, 0.6039], ["O", 0.0949, 0.8979, 0.7405], ["O", 0.4987, 0.3978, 0.7997], ["Ca", 0.5044, 0.0427, 0.9452], ["O", 0.3552, 0.9165, 0.9114], ["Ca", 0.58, 0.4799, 0.7161], ["O", 0.6342, 0.1615, 0.6334], ["Ca", 0.5432, 0.9139, 0.6042], ["O", 0.7764, 0.1453, 0.9627], ["O", 0.7858, 0.5597, 0.7395], ["O", 0.1944, 0.0919, 0.8073], ["La", 0.6028, 0.7336, 0.8595], ["Ca", 0.0739, 0.3394, 0.6585], ["O", 0.3095, 0.1624, 0.6267], ["Ca", 0.8821, 0.0462, 0.9376], ["O", 0.1458, 0.2591, 0.8596], ["La", 0.1787, 0.0727, 0.8768], ["O", 0.5174, 0.5955, 0.7505], ["O", 0.4055, 0.1526, 0.8541], ["Ca", 0.9806, 0.6555, 0.7703], ["O", 0.4247, 0.8437, 0.7472], ["Ca", 0.8969, 0.5799, 0.599], ["O", 0.006, 0.1547, 0.6304], ["La", 0.5388, 0.0795, 0.88], ["Ca", 0.9261, 0.1819, 0.7389], ["O", 0.0601, 0.114, 0.9655], ["O", 0.2144, 0.2374, 0.681], ["O", 0.9986, 0.8152, 0.6312], ["Ca", 0.8806, 0.2817, 0.6025], ["O", 0.4499, 0.2877, 0.74], ["O", 0.4592, 0.0303, 0.5809], ["O", 0.9058, 0.7789, 0.7941], ["Ca", 0.1907, 0.3716, 0.9436], ["O", 0.9886, 0.615, 0.9146], ["O", 0.6901, 0.56, 0.9133], ["Ca", 0.6351, 0.037, 0.7598], ["O", 0.2852, 0.2454, 0.9122], ["O", 0.6353, 0.7782, 0.6312], ["O", 0.0226, 0.4781, 0.5803], ["Ca", 0.3456, 0.3807, 0.7655], ["O", 0.2173, 0.9303, 0.6845], ["Ca", 0.5717, 0.6246, 0.5965], ["O", 0.4044, 0.4401, 0.9648], ["O", 0.1528, 0.8567, 0.8562], ["Ca", 0.6955, 0.0079, 0.8178], ["O", 0.9797, 0.4769, 0.6361], ["Ca", 0.2846, 0.3054, 0.8224], ["Ca", 0.2952, 0.9702, 0.8193], ["Ca", 0.5494, 0.7748, 0.7227], ["O", 0.0003, 0.9383, 0.9139], ["O", 0.6554, 0.9596, 0.8624], ["La", 0.8569, 0.3557, 0.9381], ["O", 0.1059, 0.8238, 0.9632], ["Ca", 0.2031, 0.5961, 0.6069], ["La", 0.2555, 0.1349, 0.7181], ["Ca", 0.5171, 0.3603, 0.9376], ["O", 0.1182, 0.7571, 0.5787], ["O", 0.6276, 0.2261, 0.9157], ["O", 0.2377, 0.5543, 0.9159], ["O", 0.7317, 0.3509, 0.5812], ["Ca", 0.758, 0.6924, 0.6564], ["O", 0.8817, 0.6041, 0.6837], ["Ca", 0.4558, 0.0472, 0.665], ["La", 0.2324, 0.9394, 0.6037], ["La", 0.627, 0.3165, 0.8244], ["O", 0.795, 0.4851, 0.797], ["O", 0.617, 0.7721, 0.8178], ["O", 0.004, 0.2174, 0.5708], ["La", 0.8759, 0.7318, 0.9369], ["La", 0.4232, 0.3715, 0.6558], ["Ca", 0.9486, 0.2811, 0.8713], ["O", 0.5664, 0.1045, 0.8024], ["Ca", 0.1961, 0.5589, 0.8278], ["O", 0.6456, 0.477, 0.6321], ["O", 0.5246, 0.9002, 0.6846], ["Ca", 0.2865, 0.4287, 0.8882], ["O", 0.5333, 0.2846, 0.6811], ["O", 0.4301, 0.4017, 0.5799], ["O", 0.1651, 0.71, 0.8017], ["Ca", 0.2449, 0.8277, 0.7238], ["O", 0.697, 0.8971, 0.5797], ["Ca", 0.0791, 0.7084, 0.6576], ["O", 0.2528, 0.4604, 0.7965], ["O", 0.088, 0.017, 0.58], ["Ca", 0.193, 0.0483, 0.9418], ["Ca", 0.7687, 0.0297, 0.6859], ["O", 0.1056, 0.6055, 0.7384], ["O", 0.395, 0.1468, 0.9646], ["Ca", 0.8764, 0.907, 0.6016], ["Ca", 0.2801, 0.649, 0.7701], ["O", 0.8353, 0.0604, 0.7827], ["La", 0.0826, 0.0285, 0.6576], ["O", 0.3119, 0.8097, 0.6328], ["O", 0.3933, 0.6833, 0.582], ["O", 0.7527, 0.9701, 0.7278], ["La", 0.4484, 0.7118, 0.6574], ["O", 0.5462, 0.6025, 0.6838], ["O", 0.7066, 0.4034, 0.9646], ["O", 0.7973, 0.6909, 0.5809], ["O", 0.7744, 0.2672, 0.7445], ["O", 0.7611, 0.8349, 0.9637], ["Ca", 0.2038, 0.7, 0.9453], ["Ca", 0.9063, 0.7814, 0.7142], ["La", 0.194, 0.6995, 0.8854], ["La", 0.6638, 0.6371, 0.7894], ["O", 0.8816, 0.8997, 0.6806], ["O", 0.7402, 0.5841, 0.8496], ["Ca", 0.6515, 0.348, 0.7636], ["Ca", 0.9661, 0.6791, 0.8286], ["O", 0.9629, 0.2533, 0.9143], ["La", 0.9033, 0.4505, 0.7158], ["O", 0.3909, 0.8408, 0.9731]]}, "structure_after_r2scan": {"lattice_angstrom": [[9.567, 5.524, 0.0], [-9.567, 5.524, 0.0], [0.0, 0.0, 51.537]], "sites_fractional": [["Ga", 0.0044, 0.5015, 0.5449], ["Ga", 0.1526, 0.8156, 0.5445], ["Ga", 0.0134, 0.0026, 0.5461], ["Ga", 0.1438, 0.3251, 0.5427], ["Ga", 0.3426, 0.6689, 0.547], ["Ga", 0.3349, 0.1671, 0.5387], ["Ga", 0.479, 0.4754, 0.5456], ["Ga", 0.6679, 0.8458, 0.5458], ["Ga", 0.4938, 0.0044, 0.5464], ["Ga", 0.6832, 0.3359, 0.5465], ["Ga", 0.8195, 0.671, 0.5458], ["Ga", 0.8513, 0.1648, 0.5433], ["N", 0.174, 0.6638, 0.532], ["N", 0.3222, 0.9928, 0.5322], ["N", 0.1699, 0.1709, 0.5313], ["N", 0.3218, 0.4915, 0.5332], ["N", 0.4997, 0.8407, 0.5328], ["N", 0.5094, 0.328, 0.5318], ["N", 0.6467, 0.6612, 0.5337], ["N", 0.8442, 0.9971, 0.5315], ["N", 0.6731, 0.1632, 0.5341], ["N", 0.8372, 0.5098, 0.5332], ["N", 0.994, 0.8293, 0.5322], ["N", 0.9925, 0.338, 0.5283], ["Ga", 0.168, 0.6655, 0.4945], ["Ga", 0.3319, 0.997, 0.4938], ["Ga", 0.1652, 0.1667, 0.4933], ["Ga", 0.3317, 0.4999, 0.4948], ["Ga", 0.4998, 0.8341, 0.4949], ["Ga", 0.5035, 0.3347, 0.4936], ["Ga", 0.6638, 0.6664, 0.4952], ["Ga", 0.8347, 0.9991, 0.4941], ["Ga", 0.6678, 0.1662, 0.4952], ["Ga", 0.8346, 0.5021, 0.4951], ["Ga", 0.9987, 0.8326, 0.4946], ["Ga", 0.9989, 0.3345, 0.4923], ["N", 0.0, 0.5, 0.4816], ["N", 0.1667, 0.8333, 0.4816], ["N", 0.0, 0.0, 0.4816], ["N", 0.1667, 0.3333, 0.4816], ["N", 0.3333, 0.6667, 0.4816], ["N", 0.3333, 0.1667, 0.4816], ["N", 0.5, 0.5, 0.4816], ["N", 0.6667, 0.8333, 0.4816], ["N", 0.5, 0.0, 0.4816], ["N", 0.6667, 0.3333, 0.4816], ["N", 0.8333, 0.6667, 0.4816], ["N", 0.8333, 0.1667, 0.4816], ["Ga", 0.0, 0.5, 0.4436], ["Ga", 0.1667, 0.8333, 0.4436], ["Ga", 0.0, 0.0, 0.4436], ["Ga", 0.1667, 0.3333, 0.4436], ["Ga", 0.3333, 0.6667, 0.4436], ["Ga", 0.3333, 0.1667, 0.4436], ["Ga", 0.5, 0.5, 0.4436], ["Ga", 0.6667, 0.8333, 0.4436], ["Ga", 0.5, 0.0, 0.4436], ["Ga", 0.6667, 0.3333, 0.4436], ["Ga", 0.8333, 0.6667, 0.4436], ["Ga", 0.8333, 0.1667, 0.4436], ["N", 0.1667, 0.6667, 0.4312], ["N", 0.3333, 1.0, 0.4312], ["N", 0.1667, 0.1667, 0.4312], ["N", 0.3333, 0.5, 0.4312], ["N", 0.5, 0.8333, 0.4312], ["N", 0.5, 0.3333, 0.4312], ["N", 0.6667, 0.6667, 0.4312], ["N", 0.8333, 1.0, 0.4312], ["N", 0.6667, 0.1667, 0.4312], ["N", 0.8333, 0.5, 0.4312], ["N", 0.0, 0.8333, 0.4312], ["N", 1.0, 0.3333, 0.4312], ["Ga", 0.1667, 0.6667, 0.3932], ["Ga", 0.3333, 1.0, 0.3932], ["Ga", 0.1667, 0.1667, 0.3932], ["Ga", 0.3333, 0.5, 0.3932], ["Ga", 0.5, 0.8333, 0.3932], ["Ga", 0.5, 0.3333, 0.3932], ["Ga", 0.6667, 0.6667, 0.3932], ["Ga", 0.8333, 1.0, 0.3932], ["Ga", 0.6667, 0.1667, 0.3932], ["Ga", 0.8333, 0.5, 0.3932], ["Ga", 0.0, 0.8333, 0.3932], ["Ga", 1.0, 0.3333, 0.3932], ["N", 0.0, 0.5, 0.3808], ["N", 0.1667, 0.8333, 0.3808], ["N", 0.0, 0.0, 0.3808], ["N", 0.1667, 0.3333, 0.3808], ["N", 0.3333, 0.6667, 0.3808], ["N", 0.3333, 0.1667, 0.3808], ["N", 0.5, 0.5, 0.3808], ["N", 0.6667, 0.8333, 0.3808], ["N", 0.5, 0.0, 0.3808], ["N", 0.6667, 0.3333, 0.3808], ["N", 0.8333, 0.6667, 0.3808], ["N", 0.8333, 0.1667, 0.3808], ["Ga", 0.0, 0.5, 0.3428], ["Ga", 0.1667, 0.8333, 0.3428], ["Ga", 0.0, 0.0, 0.3428], ["Ga", 0.1667, 0.3333, 0.3428], ["Ga", 0.3333, 0.6667, 0.3428], ["Ga", 0.3333, 0.1667, 0.3428], ["Ga", 0.5, 0.5, 0.3428], ["Ga", 0.6667, 0.8333, 0.3428], ["Ga", 0.5, 0.0, 0.3428], ["Ga", 0.6667, 0.3333, 0.3428], ["Ga", 0.8333, 0.6667, 0.3428], ["Ga", 0.8333, 0.1667, 0.3428], ["N", 0.1667, 0.6667, 0.3304], ["N", 0.3333, 1.0, 0.3304], ["N", 0.1667, 0.1667, 0.3304], ["N", 0.3333, 0.5, 0.3304], ["N", 0.5, 0.8333, 0.3304], ["N", 0.5, 0.3333, 0.3304], ["N", 0.6667, 0.6667, 0.3304], ["N", 0.8333, 1.0, 0.3304], ["N", 0.6667, 0.1667, 0.3304], ["N", 0.8333, 0.5, 0.3304], ["N", 0.0, 0.8333, 0.3304], ["N", 1.0, 0.3333, 0.3304], ["H", 0.3333, 1.0, 0.3106], ["H", 0.1667, 0.1667, 0.3106], ["H", 0.3333, 0.5, 0.3106], ["H", 0.5, 0.8333, 0.3106], ["H", 0.6667, 0.6667, 0.3106], ["H", 0.6667, 0.1667, 0.3106], ["H", 0.8333, 0.5, 0.3106], ["H", 0.0, 0.8333, 0.3106], ["H", 1.0, 0.3333, 0.3106], ["Ga", 0.0096, 0.4953, 0.9992], ["Ga", 0.1545, 0.8326, 0.9976], ["Ga", 0.004, 0.0193, 0.9981], ["Ga", 0.1858, 0.3394, 0.001], ["Ga", 0.3433, 0.6931, 0.0013], ["Ga", 0.3403, 0.1636, 0.9984], ["Ga", 0.4758, 0.4871, 0.9989], ["Ga", 0.6806, 0.8315, 0.9969], ["Ga", 0.4885, 0.9828, 0.0025], ["Ga", 0.6655, 0.3425, 0.9985], ["Ga", 0.8321, 0.6645, 0.0062], ["Ga", 0.8219, 0.1614, 0.9981], ["N", 0.1649, 0.6712, 0.0118], ["N", 0.3254, 0.9918, 0.0126], ["N", 0.1778, 0.1701, 0.0127], ["N", 0.332, 0.5184, 0.0138], ["N", 0.5198, 0.8367, 0.0141], ["N", 0.4978, 0.3342, 0.0123], ["N", 0.6569, 0.6541, 0.0111], ["N", 0.8335, 0.0029, 0.0119], ["N", 0.6563, 0.1667, 0.0112], ["N", 0.8422, 0.5003, 0.0124], ["N", 0.9938, 0.8419, 0.0121], ["N", 0.0026, 0.3243, 0.0111], ["Ga", 0.1662, 0.6675, 0.0499], ["Ga", 0.3316, 0.9993, 0.0502], ["Ga", 0.1683, 0.1667, 0.0503], ["Ga", 0.3331, 0.5024, 0.0511], ["Ga", 0.5032, 0.8335, 0.0512], ["Ga", 0.4994, 0.3331, 0.0499], ["Ga", 0.6628, 0.6654, 0.0501], ["Ga", 0.8332, 0.0004, 0.0496], ["Ga", 0.6654, 0.1669, 0.0496], ["Ga", 0.8345, 0.4982, 0.0507], ["Ga", 0.0015, 0.8368, 0.0504], ["Ga", 1.0, 0.331, 0.0495], ["N", 0.0, 0.5, 0.0628], ["N", 0.1667, 0.8333, 0.0628], ["N", 0.0, 0.0, 0.0628], ["N", 0.1667, 0.3333, 0.0628], ["N", 0.3333, 0.6667, 0.0628], ["N", 0.3333, 0.1667, 0.0628], ["N", 0.5, 0.5, 0.0628], ["N", 0.6667, 0.8333, 0.0628], ["N", 0.5, 0.0, 0.0628], ["N", 0.6667, 0.3333, 0.0628], ["N", 0.8333, 0.6667, 0.0628], ["N", 0.8333, 0.1667, 0.0628], ["Ga", 0.0, 0.5, 0.1008], ["Ga", 0.1667, 0.8333, 0.1008], ["Ga", 0.0, 0.0, 0.1008], ["Ga", 0.1667, 0.3333, 0.1008], ["Ga", 0.3333, 0.6667, 0.1008], ["Ga", 0.3333, 0.1667, 0.1008], ["Ga", 0.5, 0.5, 0.1008], ["Ga", 0.6667, 0.8333, 0.1008], ["Ga", 0.5, 0.0, 0.1008], ["Ga", 0.6667, 0.3333, 0.1008], ["Ga", 0.8333, 0.6667, 0.1008], ["Ga", 0.8333, 0.1667, 0.1008], ["N", 0.1667, 0.6667, 0.1132], ["N", 0.3333, 1.0, 0.1132], ["N", 0.1667, 0.1667, 0.1132], ["N", 0.3333, 0.5, 0.1132], ["N", 0.5, 0.8333, 0.1132], ["N", 0.5, 0.3333, 0.1132], ["N", 0.6667, 0.6667, 0.1132], ["N", 0.8333, 1.0, 0.1132], ["N", 0.6667, 0.1667, 0.1132], ["N", 0.8333, 0.5, 0.1132], ["N", 0.0, 0.8333, 0.1132], ["N", 1.0, 0.3333, 0.1132], ["Ga", 0.1667, 0.6667, 0.1512], ["Ga", 0.3333, 1.0, 0.1512], ["Ga", 0.1667, 0.1667, 0.1512], ["Ga", 0.3333, 0.5, 0.1512], ["Ga", 0.5, 0.8333, 0.1512], ["Ga", 0.5, 0.3333, 0.1512], ["Ga", 0.6667, 0.6667, 0.1512], ["Ga", 0.8333, 1.0, 0.1512], ["Ga", 0.6667, 0.1667, 0.1512], ["Ga", 0.8333, 0.5, 0.1512], ["Ga", 0.0, 0.8333, 0.1512], ["Ga", 1.0, 0.3333, 0.1512], ["N", 0.0, 0.5, 0.1636], ["N", 0.1667, 0.8333, 0.1636], ["N", 0.0, 0.0, 0.1636], ["N", 0.1667, 0.3333, 0.1636], ["N", 0.3333, 0.6667, 0.1636], ["N", 0.3333, 0.1667, 0.1636], ["N", 0.5, 0.5, 0.1636], ["N", 0.6667, 0.8333, 0.1636], ["N", 0.5, 0.0, 0.1636], ["N", 0.6667, 0.3333, 0.1636], ["N", 0.8333, 0.6667, 0.1636], ["N", 0.8333, 0.1667, 0.1636], ["Ga", 0.0, 0.5, 0.2016], ["Ga", 0.1667, 0.8333, 0.2016], ["Ga", 0.0, 0.0, 0.2016], ["Ga", 0.1667, 0.3333, 0.2016], ["Ga", 0.3333, 0.6667, 0.2016], ["Ga", 0.3333, 0.1667, 0.2016], ["Ga", 0.5, 0.5, 0.2016], ["Ga", 0.6667, 0.8333, 0.2016], ["Ga", 0.5, 0.0, 0.2016], ["Ga", 0.6667, 0.3333, 0.2016], ["Ga", 0.8333, 0.6667, 0.2016], ["Ga", 0.8333, 0.1667, 0.2016], ["N", 0.1667, 0.6667, 0.214], ["N", 0.3333, 1.0, 0.214], ["N", 0.1667, 0.1667, 0.214], ["N", 0.3333, 0.5, 0.214], ["N", 0.5, 0.8333, 0.214], ["N", 0.5, 0.3333, 0.214], ["N", 0.6667, 0.6667, 0.214], ["N", 0.8333, 1.0, 0.214], ["N", 0.6667, 0.1667, 0.214], ["N", 0.8333, 0.5, 0.214], ["N", 0.0, 0.8333, 0.214], ["N", 1.0, 0.3333, 0.214], ["H", 0.3333, 1.0, 0.2338], ["H", 0.1667, 0.1667, 0.2338], ["H", 0.3333, 0.5, 0.2338], ["H", 0.5, 0.8333, 0.2338], ["H", 0.6667, 0.6667, 0.2338], ["H", 0.6667, 0.1667, 0.2338], ["H", 0.8333, 0.5, 0.2338], ["H", 0.0, 0.8333, 0.2338], ["H", 1.0, 0.3333, 0.2338], ["Ca", 0.1746, 0.2349, 0.5996], ["O", 0.2749, 0.4797, 0.6372], ["O", 0.6814, 0.2552, 0.8604], ["La", 0.9643, 0.9783, 0.78], ["Ca", 0.7303, 0.3513, 0.6552], ["O", 0.8645, 0.2758, 0.6853], ["O", 0.0841, 0.1789, 0.7495], ["O", 0.0387, 0.4758, 0.9645], ["O", 0.9708, 0.4999, 0.8587], ["O", 0.3031, 0.5979, 0.8599], ["La", 0.7376, 0.4716, 0.8828], ["Ca", 0.5279, 0.254, 0.6039], ["O", 0.0392, 0.8764, 0.7417], ["O", 0.4337, 0.374, 0.8001], ["Ca", 0.4688, 0.0251, 0.9448], ["O", 0.3102, 0.8979, 0.9127], ["Ca", 0.5304, 0.4615, 0.7167], ["O", 0.6017, 0.1418, 0.6333], ["Ca", 0.5424, 0.9212, 0.6048], ["O", 0.766, 0.1413, 0.9636], ["O", 0.7319, 0.5401, 0.7397], ["O", 0.1314, 0.0603, 0.8107], ["La", 0.5453, 0.7106, 0.8573], ["Ca", 0.0532, 0.3373, 0.6576], ["O", 0.2918, 0.1556, 0.6278], ["Ca", 0.8536, 0.0297, 0.9381], ["O", 0.0939, 0.2394, 0.8595], ["La", 0.1269, 0.0509, 0.8761], ["O", 0.4672, 0.5786, 0.7501], ["O", 0.354, 0.119, 0.8549], ["Ca", 0.92, 0.626, 0.7706], ["O", 0.3707, 0.8234, 0.7459], ["Ca", 0.8868, 0.5735, 0.5988], ["O", 0.9902, 0.1546, 0.6295], ["La", 0.4931, 0.0611, 0.8808], ["Ca", 0.8742, 0.1709, 0.749], ["O", 0.0376, 0.1006, 0.965], ["O", 0.1851, 0.2305, 0.6817], ["O", 0.9784, 0.8085, 0.6316], ["Ca", 0.8784, 0.2779, 0.6014], ["O", 0.3926, 0.2682, 0.7398], ["O", 0.4492, 0.0277, 0.5807], ["O", 0.8475, 0.7522, 0.7944], ["Ca", 0.1445, 0.3415, 0.9417], ["O", 0.9357, 0.5874, 0.9136], ["O", 0.6443, 0.5418, 0.9151], ["Ca", 0.5704, 0.0164, 0.7593], ["O", 0.2447, 0.2318, 0.9122], ["O", 0.6255, 0.773, 0.6297], ["O", 0.0144, 0.4759, 0.5796], ["Ca", 0.2905, 0.3663, 0.7648], ["O", 0.1908, 0.9263, 0.6857], ["Ca", 0.5556, 0.5986, 0.5989], ["O", 0.3373, 0.3967, 0.9712], ["O", 0.0934, 0.8311, 0.8568], ["Ca", 0.64, 0.9905, 0.8177], ["O", 0.9649, 0.4745, 0.6342], ["Ca", 0.2159, 0.2818, 0.821], ["Ca", 0.2351, 0.9395, 0.8204], ["Ca", 0.5086, 0.7653, 0.7228], ["O", 0.9654, 0.9191, 0.9143], ["O", 0.6036, 0.9401, 0.8621], ["La", 0.8273, 0.3445, 0.9382], ["O", 0.0895, 0.8107, 0.9635], ["Ca", 0.1935, 0.5961, 0.6062], ["La", 0.1925, 0.1114, 0.7195], ["Ca", 0.4814, 0.3424, 0.9386], ["O", 0.1132, 0.7556, 0.5789], ["O", 0.5889, 0.2144, 0.9168], ["O", 0.1976, 0.5355, 0.9153], ["O", 0.7216, 0.3458, 0.5815], ["Ca", 0.7406, 0.6831, 0.6564], ["O", 0.8647, 0.6036, 0.6842], ["Ca", 0.4314, 0.0371, 0.6667], ["La", 0.2226, 0.9354, 0.6047], ["La", 0.561, 0.2885, 0.8241], ["O", 0.7324, 0.4607, 0.7977], ["O", 0.5543, 0.7534, 0.8159], ["O", 0.0051, 0.2209, 0.5708], ["La", 0.8393, 0.71, 0.9371], ["La", 0.4063, 0.3607, 0.6568], ["Ca", 0.8973, 0.2609, 0.8707], ["O", 0.5118, 0.0874, 0.8004], ["Ca", 0.1385, 0.5394, 0.8272], ["O", 0.6223, 0.4693, 0.6311], ["O", 0.5037, 0.8895, 0.6845], ["Ca", 0.2411, 0.4115, 0.8869], ["O", 0.5312, 0.2877, 0.6818], ["O", 0.418, 0.3885, 0.5786], ["O", 0.1098, 0.6929, 0.8021], ["Ca", 0.1863, 0.8048, 0.7242], ["O", 0.7023, 0.927, 0.5785], ["Ca", 0.059, 0.7014, 0.6577], ["O", 0.1897, 0.4393, 0.7953], ["O", 0.0776, 0.0122, 0.5804], ["Ca", 0.1645, 0.0282, 0.941], ["Ca", 0.7442, 0.0279, 0.6887], ["O", 0.051, 0.5832, 0.7391], ["O", 0.3697, 0.1365, 0.964], ["Ca", 0.8602, 0.9002, 0.6016], ["Ca", 0.2266, 0.6333, 0.7701], ["O", 0.7937, 0.0484, 0.786], ["La", 0.0568, 0.0215, 0.6573], ["O", 0.2877, 0.7989, 0.6342], ["O", 0.3896, 0.6809, 0.582], ["O", 0.7086, 0.9655, 0.7309], ["La", 0.4359, 0.7073, 0.656], ["O", 0.5266, 0.5957, 0.6832], ["O", 0.6837, 0.4062, 0.965], ["O", 0.7845, 0.6857, 0.5808], ["O", 0.7188, 0.2467, 0.7451], ["O", 0.7369, 0.8216, 0.9636], ["Ca", 0.1903, 0.6901, 0.9456], ["Ca", 0.8558, 0.7587, 0.7145], ["La", 0.1387, 0.6754, 0.8856], ["La", 0.6049, 0.612, 0.7893], ["O", 0.858, 0.8976, 0.682], ["O", 0.6808, 0.5737, 0.8507], ["Ca", 0.5919, 0.3227, 0.7637], ["Ca", 0.9058, 0.6578, 0.8291], ["O", 0.9243, 0.2348, 0.9137], ["La", 0.8471, 0.4288, 0.715], ["O", 0.3824, 0.8325, 0.9728]]}, "definitions": "The barrier for holes is the channel's valence edge less the insulator's, and that for electrons is the insulator's conduction edge less the channel's. By our own rule, the glass's valence edge passes over one filled level for every 20 anions, which in oxides usually puts it 0.2 to 0.7 eV under the highest, and with nitrogen can put it further. Its conduction edge passes over up to as many empty levels that are spread over fewer than ten atoms.", "run_times": ["r²SCAN and HSE06 on the channel's crystal (4 atoms): 11 s on 16 vCPUs (Intel Xeon).", "melt, quench and vibrations of the glass with PET-MAD, 6 runs (101 atoms): 1,682 to 1,901 s each on 4 vCPUs (AMD EPYC).", "r²SCAN relaxation of the glass in the DFT code, 6 runs (101 atoms): 127 to 411 s each on 16 vCPUs (AMD EPYC, Intel Xeon).", "levels of the glass in the DFT code, once with HSE06 and twice with dielectric-dependent PBE0, 6 runs (101 atoms): 355 to 409 s each on 16 vCPUs (AMD EPYC).", "melt and quench of the insulator on the channel with PET-MAD, 10 runs (291 atoms): 1,106 to 3,880 s each on 16 vCPUs (AMD EPYC).", "r²SCAN relaxation of the stack in the DFT code, 10 runs (381 atoms): 609 to 1,574 s each on 16 vCPUs (AMD EPYC, Intel Xeon)."]}